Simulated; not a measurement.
{"formula": "Cu6TaVSe8", "space_group": "P-4m2", "property": "spin–orbit splittings at the band edges", "method": {"name": "r²SCAN with spin–orbit coupling", "program": "dft", "known_error": "In our tests on 11 semiconductors with no atom heavier than tellurium, r²SCAN's split-off energies were typically 5% under the measured ones (in Carrier and Wei, arXiv:cond-mat/0403409), while its gaps are usually too narrow, and its spin splittings have had only one test against measurement (Sakano et al., arXiv:1205.3005)."}, "notes": ["The bands, and so the gap, were made self-consistent with spin–orbit coupling, with no atom moved.", "The remaining notes are on the crystal's structure and ground state.", "r²SCAN puts Cu's and Ag's filled d levels too high, so such a compound's gap is typically 0.6 to 1.1 eV too narrow, and can close."], "values": {"r²SCAN_gap_without_the_coupling_eV": 1.1, "r²SCAN_gap_with_the_coupling_eV": 1.08, "valence_top_at": "Z", "conduction_bottom_at": "M", "valence_spin_splitting_meV": 0, "conduction_spin_splitting_meV": 0, "conduction_spin_splitting_coefficient_α_eV_Å": "under 0.05"}, "structure": {"cell": {"a": 7.95, "c": 5.623}, "sites": [["Cu", "1a", 0, 0, 0], ["Cu", "1b", 0.5, 0.5, 0], ["Cu", "4i", 0.2479, 0.2479, 0.5], ["Ta", "1c", 0.5, 0.5, 0.5], ["V", "1d", 0, 0, 0.5], ["Se", "4j", 0.2406, 0, 0.2583], ["Se", "4k", 0.2486, 0.5, 0.2498]], "relaxed_in": "r²SCAN", "starting_structure": "a calculated one from the Materials Project"}, "ground_state": {"method": "r²SCAN", "program": "dft", "energy_above_hull_meV_per_atom": 0, "magnetic_order": "none"}, "notes_on_the_results": {"notes": ["Without the coupling, the valence edge at Z has three levels within 4.8 meV. With it, the second pair of levels there lies 2.9 meV lower than the first, and the third 56 meV lower. The closest fit to one threefold level has a split-off energy of 55 meV. That doesn't count as a value, since without the coupling another level lies 524 meV lower, and the coupling here may be strong enough to mingle the two.", "Without the coupling, the conduction edge isn't a threefold level that lies clear of the other bands, so it gets no split-off energy.", "Spins at the valence edge: the band's two branches lie within 1 meV of each other. At Z the level is fourfold, or nearly, so no one linear coefficient describes it.", "Spins at the conduction edge: the band's two branches lie within 1 meV of each other. Near M they have no splitting that is linear in k, or one with a coefficient under 0.05 eV Å. The fit gives about 0.010, which is too small to be resolved here."]}, "run_times": {"this_property": ["r²SCAN+SOC single point with band energies (16 atoms, 24 k-points, with a search for the band edges over many further k-points): 1.7 min on 16 vCPUs (AMD EPYC)."]}}